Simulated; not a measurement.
{"formula": "Ca2Si", "space_group": "Pnma", "property": "point defect", "of": {"defect": "C on Si's site"}, "method": {"name": "HSE06 supercell at one k-point, with the atoms held where r²SCAN left them after a search in PBEsol, and corrected for its size", "program": "VASP 6.6.1, with our DFT code for the band gap and the permittivities, our DFT code for the step to the valence-band top, and pydefect 0.10.1 for the correction", "known_error": "This sort of defect wasn't checked systematically, but donors' levels deeper than 0.1 eV were 0.3 eV from measured ones on average, and anion vacancies' 0.5 eV. Any check of this hybrid's levels against measurement, here or in the notes, used r²SCAN's step from the supercell's highest filled level to the valence-band top. None was repeated with the hybrid's own step, which is used here. That step is calculated in our DFT code, and is taken to be the same in VASP."}, "notes": ["Charges from +2 to −2 were calculated, in a supercell of 48 atoms whose images lie 11.8 Å apart. There, at one mean-value k-point, away from Γ, VASP relaxed 17 defect structures with PBEsol, and then, with r²SCAN, the best at each charge that the defect held. A relaxation stops, often at its first step in the second functional, once it is predicted to gain under 4 meV more in the first or 8 meV in the second, and that gain is counted. One that runs out of steps may have up to 50 meV left. The size correction (after Kumagai and Oba) uses a static permittivity of 23 to 27 by axis, from our DFT code's perturbation theory with r²SCAN. That functional gives this crystal a direct gap of only 0.54 eV, so the permittivity is a rough one, from a coarse k-mesh that avoids the points of high symmetry."], "caution": "Some of these results are doubtful; see the notes after them.", "structure": {"cell": {"a": 7.619, "b": 4.815, "c": 9.007}, "sites": [["Ca", "4c", 0.0194, 0.25, 0.1776], ["Ca", "4c", 0.1537, 0.25, 0.5751], ["Si", "4c", 0.2534, 0.25, 0.8958]], "relaxed_in": "r²SCAN", "starting_structure": "a calculated one from the Materials Project"}, "values": {"host_band_gap_eV": 0.71, "stable_charges": [0], "further_charges_may_be_stable": true, "transition_levels": []}, "ground_state": {"method": "r²SCAN", "program": "our DFT code", "energy_above_hull_meV_per_atom": 0, "magnetic_order": "none"}, "notes_on_the_results": {"notes": ["VASP then ran HSE06 on three of the defect's structures and on the perfect cell, with the atoms held. Those are the states that were stable in r²SCAN or might become so, and the hybrid hasn't tested any other charge. The valence-band top is the perfect cell's highest level, moved by HSE06's own step from its k-point to the true top, and the gap of 0.7 eV is HSE06's by our DFT code. The step from the perfect cell's highest filled level to the valence-band top is 0.17 eV, by two HSE06 runs in our DFT code on r²SCAN's structures: the perfect supercell at its one k-point, and the crystal's own cell on a k-mesh. Having only one k-point shifts that level, usually downwards through the exact exchange, and counting the step from it cancels that error.", "A charge of +2 isn't counted, since its last carriers may belong to the host, and stay near the defect only in so small a cell. But it may be a real state of the defect.", "As the Fermi level rises through the gap, the defect's charge seems to go from +2 to 0. (+2/0) isn't settled, and came out 0.04 eV above the valence-band top and 0.67 eV below the conduction-band bottom. It takes more than one electron at once, but there the charge +1 lies 0.02 eV higher, so near that a negative U isn't shown. No negative state was found to be stable in the gap.", "Counting from the valence-band top, the study from r²SCAN's energies, in the same gap, has no level in the gap.", "At a charge of 0, it has 5 Ca at 2.56 to 2.68 Å, where Si had 9 Ca at 2.98 to 3.56 Å (of which 4 Ca are now 3.57 to 3.96 Å away), and lies 0.4 Å off the site. At a charge of +2, with two unpaired electrons and 39% of the atoms' spin on one C, it has 1 Si at 1.86 Å and 4 Ca at 2.53 to 2.74 Å, where Si had 9 Ca at 2.98 to 3.56 Å (of which 5 Ca are now 4.90 to 5.39 Å away), and lies 3.1 Å off the site.", "That near the valence-band top, and at so high a charge, (+2/0) may not lie in the gap at all, given the error of the correction for the cell's size.", "Each charge's spin was chosen in PBEsol, at a k-point that splits degenerate levels, so a higher one may be the true one. At a charge of +2 it has moved so far that it is really an interstitial beside a vacancy. An electron that might trap itself beside it wasn't sought. Only the nearest neighbours are listed, so longer bonds may be left out.", "The remaining notes are on the crystal's structure and ground state.", "At its size, the gap in r²SCAN is typically 20 to 40% too narrow, by our tests, and can be under half the real one."]}, "run_times": {"this_property": ["Our DFT code, r²SCAN single point (12 atoms, 45 k-points): 7 s on 4 vCPUs (AMD EPYC).", "Our DFT code, HSE06 single point with band energies (12 atoms, 54 k-points, bands at 2 k-points): 88 s on 16 vCPUs (AMD EPYC).", "Our DFT code, r²SCAN single point with band energies (12 atoms, 72 k-points, bands at 4 k-points): 14 s on 4 vCPUs (AMD EPYC).", "Our DFT code, r²SCAN DFPT permittivity and Born charges with their ground state (12 atoms, 45 k-points): 2.3 min on 16 vCPUs (AMD EPYC).", "Our DFT code, r²SCAN DFPT Γ-point phonons with their ground state (12 atoms, 45 k-points): 6.8 min on 16 vCPUs (AMD EPYC).", "pydefect, finite-size charge corrections, 19 runs: 2 to 3 s each on 4 vCPUs, summing to 44 s.", "Our DFT code, HSE06 single point of the perfect supercell for the step to the valence-band top (48 atoms, 1 k-point): 22 s on 16 vCPUs (Intel Xeon).", "Our DFT code, HSE06 single point with band edges for the step to the valence-band top (12 atoms, 60 k-points): 24 s on 16 vCPUs (Intel Xeon).", "Its runs, timed or not, include those on the perfect crystal, and the semilocal search for the defect's structures."]}}